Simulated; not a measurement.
{"title": "Zn(C₂H₅)₂(g) → ZnC₂H₅* + C₂H₅*, at two bonded surface atoms (bare Ga and bare N) on GaN(11-20)", "sort": "dissociative adsorption", "process": "epitaxy on GaN from the vapour, or its doping, pretreatment or contamination", "equation": "Zn(C₂H₅)₂(g) → ZnC₂H₅* + C₂H₅*", "surface": "GaN(11-20): the unreconstructed a-plane. It is clean. The site is two bonded surface atoms (Ga and N), which are bare. In the equation, * marks a group on the surface.", "molecules": ["diethylzinc"], "series": [{"series": "dissociative adsorption, as the reaction changes (crystal: GaN; face: (11-20); cover of the other sites: none; at two bonded surface atoms (bare Ga and bare N))", "what_changes": "the reaction", "here": "Zn(C₂H₅)₂(g) → ZnC₂H₅* + C₂H₅*"}, {"series": "dissociative adsorption, as the face changes (reaction: Zn(C₂H₅)₂(g) → ZnC₂H₅* + C₂H₅*; crystal: GaN; cover of the other sites: none)", "what_changes": "the face", "here": "(11-20), at two bonded surface atoms (bare Ga and bare N)"}, {"series": "dissociative adsorption, as the crystal changes (reaction: Zn(C₂H₅)₂(g) → ZnC₂H₅* + C₂H₅*; face: (11-20); cover of the other sites: none; site: two bonded surface atoms)", "what_changes": "the crystal", "here": "GaN, at two bonded surface atoms (bare Ga and bare N)"}], "method": {"slab": "The slab has 5 atomic layers, and was built at the bulk's r²SCAN+rVV10 lattice constants. Its lowest layer is held, as is the underside's ending of H. The top's reconstruction and cover were chosen, and weren't tested against others. For this record DFT relaxed all but the 32 held atoms of the slab's 96 (Ga₄₀N₄₀H₁₆), in a periodic cell of 11.01 by 10.35 Å at 90° (1.14 nm²) that is 27.5 Å high. Any DFT that went into making the slab beforehand, as for its lattice constants, was done in our DFT code, another plane-wave PAW code.", "dft": "Plane-wave PAW DFT in VASP 6.6.1, with a cutoff of 500 eV, a 2×2 mesh of k-points shifted from Γ by 0.5 and 0.5 of a step, Gaussian smearing of 0.02 eV and a dipole correction. Each gas is one molecule in a box, at the same cutoff. The PAW datasets are VASP's C_GW_new, Ga_d, H_GW, N_GW_new and Zn_GW, whose projectors are applied in real space on slabs. Structures were converged on r²SCAN+rVV10's own forces, to 0.03 eV/Å unless a doubt says otherwise, by our optimiser, in which a learned potential only chooses the next point, or for some of this step's minima by a preconditioned L-BFGS on DFT's forces alone. Each energy is then a single point from a fresh start, with its total moment held at a whole number. Where a closed shell on a slab had orbitals that polarise easily, or a narrow gap, a start with opposed moments was tried too, and a triplet if that won, if the gap was narrow or, in r²SCAN+rVV10, if one atom had filled and empty levels close together. A molecule with a small gap was tried at other total moments. Other methods began from r²SCAN+rVV10's moments, and on a slab kept an open shell's total. The lowest state is given, and that search can miss a lower one. The values in HSE06-D3(BJ), rev-vdW-DF2 and RPBE are such single points on r²SCAN+rVV10's structures, and not those methods' own minima or saddles. RPBE has no dispersion term, so can put a state that dispersion binds, as it does a large adsorbed molecule, far too high. Short launches in RPBE start each run, seed its spins, and print the charges of r²SCAN+rVV10's orbitals, which they then hold still. Their energies and forces, of which VASP can warn, aren't used.", "search": "Paths were searched with the potential PET-MAD (PET-MAD-S 1.6, learned from r²SCAN without spin), with D3(BJ) added. From 2 choices of reacting atoms it relaxed 80 poses with the bonds half made, tried to climb from 16 of them to saddles, and drove the bonds from 26 other starts, and found 4 paths, repeats included. The choices were of these sorts: ZnC₂H₅ goes to the Ga atom and C₂H₅ to the N atom; ZnC₂H₅ goes to the N atom and C₂H₅ to the Ga atom. One of the lowest paths was then tried in DFT. A lower path, or another reaction altogether, may exist. Any barrier between the gas and the path's start wasn't searched for in DFT. For the adsorbed gas, DFT also began from a like step's form, with this step's elements put in and relaxed on a learned potential."}, "known_errors": ["This sort of step missed our check against measurements. Against 3 measured activation energies of hydrides' and HCl's sticking on Si(001) and Ge(001), with zero-point terms added and the lowest of our mechanisms for each, r²SCAN+rVV10 was off by 0.33 eV on average (98% of their mean size), and too low in each. On the same structures the error was 0.26 eV (77%) in HSE06-D3(BJ), 0.21 eV (62%) in rev-vdW-DF2, 0.19 eV (57%) in RPBE. An apparent activation energy of sticking is only a rough measure of the saddle's energy from the gas. These checks, and any counts of repeated searches, are from calculations in our DFT code, another code. On our DFT code's structures for 81 cases, VASP's barriers and energies differed from that code's by a mean 0.016 eV in r²SCAN+rVV10 (1.4% of their mean size), by 0.009 eV or less in HSE06-D3(BJ) and RPBE (under 1%), and by 0.031 eV in rev-vdW-DF2 (3%). In the 38 quickest of 64 cases that were repeated whole, r²SCAN+rVV10's values differed by a median 0.013 eV (1%). But three of those searches ended with another path or site, and had values up to fourfold, or 1.5 eV, apart.", "In 94 random steps of this kind, a second search with two to four times the tries found a path more than 0.1 eV lower, or one with no barrier, in 6, where barriers averaged 1.0 eV. Six slower ones hadn't ended, and neither search can find a mechanism that wasn't among its routes.", "In our DFT code, a finer k-mesh moved barriers and reaction energies by under 0.01 eV on average (under 1%), and by 0.17 eV at most.", "Energies are electronic ones, extrapolated to no smearing, with no zero-point, thermal or entropy terms and no spin–orbit coupling. They hold for this slab and coverage, and the slab's size wasn't varied for this case."], "reacting_bonds": {"site_and_mechanism": "ZnC₂H₅ goes to the N atom and C₂H₅ to the Ga atom", "bonds_to_form": ["Zn97–N7", "C98–Ga10"], "bonds_to_break": ["Zn97–C98"]}, "outcome": "No barrier was found along this path. DFT followed it downhill to the reacted state. It starts 0.38 eV below the reactants apart, with the gas's nearest atom 3.4 Å from one of the surface's. The gas can also stay whole, as the adsorbed complex, and the barrier from that is unknown.", "values": [{"quantity": "barrier from the path's start to its end", "definition": "No saddle was found, in r²SCAN+rVV10. The other methods didn't test that.", "eV": {"r²SCAN+rVV10": 0.0}}, {"quantity": "adsorption energy", "definition": "The energy of the adsorbed complex less that of the reactants apart. It's negative where the gas binds, before it reacts. Only places near the reacting sites were searched.", "eV": {"r²SCAN+rVV10": -2.07, "HSE06-D3(BJ)": -2.08, "rev-vdW-DF2": -1.56, "RPBE": -0.11}, "agreement": "The slab's 3 methods with dispersion agree on the sign, and span 0.52 eV, or 25% of r²SCAN+rVV10's value. RPBE, without dispersion, has the same sign as r²SCAN+rVV10."}, {"quantity": "reaction energy", "definition": "The energy of the path's end less that of the reactants apart. It's negative where the step releases energy. The product is the minimum in which this path ends, and may not be the lowest.", "eV": {"r²SCAN+rVV10": -2.2, "HSE06-D3(BJ)": -2.22, "rev-vdW-DF2": -1.89, "RPBE": -0.72}, "agreement": "The slab's 3 methods with dispersion agree on the sign, and span 0.33 eV, or 15% of r²SCAN+rVV10's value. RPBE, without dispersion, has the same sign as r²SCAN+rVV10."}], "notes": ["A separate search over sites and conformers found no product of this equation alone that lies more than 0.05 eV below this path's.", "HSE06-D3(BJ)'s exact exchange is on VASP's coarser grid (PRECFOCK = Fast). "], "states": {"about": "All of these are r²SCAN+rVV10's, unless a key names another method. An atom's number is its place in the cell, and a bonded neighbour is any atom within about 1.3 times the sum of the covalent radii, which at a saddle can be a mere contact. Energies count from the surface before the step, with any arriving gas far away. A slab's gap and edges are those of the whole thin slab at its k-points, surface states and underside included, so they aren't the material's own. Those points omit Γ, so they can overstate even the slab's gap, and serve only to compare states. Where a molecule has no bound empty level, its LUMO is a state of its box. The dipole is the whole cell's, and is positive where its positive end is on top. Bader's charges are from VASP's smooth valence density, in basins that critic2 found, and in tests lay up to 0.23 e from those of our DFT code (about 6% of Si's, and 10% of H's). ", "in_order": [{"state": "the surface before the step", "is": "a minimum", "bonded_neighbours_Å": {"N7": "Ga5 1.84, Ga10 1.86, Ga25 1.92", "Ga10": "N12 1.84, N7 1.86, N24 1.92"}, "bader_charges_e": {"N7": -1.52, "Ga10": 1.51}, "gap_eV": {"r²SCAN+rVV10": 3.1, "HSE06-D3(BJ)": 3.96}, "band_edges_from_the_vacuum_eV": {"r²SCAN+rVV10": {"highest_filled": -6.22, "lowest_empty": -3.12}, "HSE06-D3(BJ)": {"highest_filled": -6.65, "lowest_empty": -2.69}}, "dipole_e_Å": 0.03}, {"state": "the arriving gas", "is": "a molecule of ZnC₄H₁₀", "lengths_Å": {"Zn97–C98": 1.93}, "bonded_neighbours_Å": {"Zn97": "C98 1.93, C105 1.93", "C98": "H103 1.10, H104 1.10, C99 1.53, Zn97 1.93"}, "bader_charges_e": {"Zn97": 0.75, "C98": -0.28}, "homo_lumo_gap_eV": {"r²SCAN+rVV10": 5.1, "HSE06-D3(BJ)": 5.47}}, {"state": "the adsorbed complex", "is": "a minimum off the path, the lowest that was found with the gas whole, which may lie at another site", "energy_eV": -2.07, "lengths_Å": {"Zn97–C98": 2.13, "Zn97–N7": 1.99, "C98–Ga9": 2.2}, "bonded_neighbours_Å": {"N7": "Ga5 1.88, Ga10 1.91, Ga25 2.01, Zn97 1.99", "Ga9": "N11 1.89, N8 1.90, N23 2.00, C98 2.20", "Zn97": "N7 1.99, C105 2.05, C98 2.13", "C98": "H104 1.10, H103 1.11, C99 1.53, Zn97 2.13, Ga9 2.20"}, "bader_charges_e": {"N7": -1.55, "Ga9": 1.53, "Zn97": 0.97, "C98": -0.5, "sum over the atoms from the gas": 0.19}, "gap_eV": {"r²SCAN+rVV10": 2.87, "HSE06-D3(BJ)": 3.74}, "dipole_e_Å": 0.49, "other_bonds_since_the_reactants": "Ga9–C98 and Ga13–C105 formed"}, {"state": "the path's start", "is": "no minimum, but the point from which DFT's free relaxation began, as the potential's search placed it", "energy_eV": -0.38, "lengths_Å": {"Zn97–N7": 3.6, "C98–Ga10": 3.97, "Zn97–C98": 1.94}}, {"state": "the path's end", "is": "a minimum", "energy_eV": -2.2, "lengths_Å": {"Zn97–N7": 1.86, "C98–Ga10": 1.97, "Zn97–C98": 3.78}, "bonded_neighbours_Å": {"N7": "Zn97 1.86, Ga5 1.88, Ga25 1.96, Ga10 2.07", "Ga10": "N12 1.90, N24 2.01, N7 2.07, C98 1.97", "Zn97": "N7 1.86, C105 1.92", "C98": "H103 1.09, H104 1.10, C99 1.52, Ga10 1.97"}, "bader_charges_e": {"N7": -1.55, "Ga10": 1.5, "Zn97": 0.82, "C98": -0.3, "sum over the atoms from the gas": 0.16}, "gap_eV": {"r²SCAN+rVV10": 2.59, "HSE06-D3(BJ)": 3.44}, "dipole_e_Å": 0.27}]}, "structures": {"about": "Positions in Å of the reacting groups and the atoms that hold them, with the vacuum along +z. The slab is periodic in its plane, so two bonded atoms may be printed a cell apart. The minima and saddles are r²SCAN+rVV10's.", "the path's start": "Ga5 4.77 2.73 13.47; N7 4.57 4.55 13.70; Ga10 6.25 5.32 13.49; N12 6.44 7.14 13.69; N24 7.33 4.56 12.09; Ga25 3.66 5.20 12.13; Zn97 5.03 5.28 17.19; C98 6.80 4.52 17.33; C99 7.14 4.17 18.79; H100 8.16 3.78 18.90; H101 7.07 5.05 19.45; H102 6.47 3.41 19.20; H103 6.89 3.62 16.71; H104 7.54 5.23 16.94; C105 3.26 6.05 17.34; C106 2.22 5.07 17.91; H107 1.23 5.53 18.01; H108 2.11 4.18 17.28; H109 2.50 4.71 18.91; H110 3.32 6.94 17.99; H111 2.93 6.42 16.36", "the path's end": "Ga5 4.78 2.70 13.43; N7 4.57 4.55 13.69; Ga10 6.51 5.24 13.85; N12 6.41 7.12 13.66; N24 7.30 4.56 12.12; Ga25 3.68 5.21 12.07; Zn97 3.52 4.97 15.17; C98 7.26 4.61 15.56; C99 6.23 4.62 16.68; H100 6.66 4.38 17.66; H101 5.74 5.60 16.78; H102 5.44 3.87 16.51; H103 7.69 3.61 15.44; H104 8.09 5.28 15.80; C105 2.42 5.46 16.66; C106 1.15 4.64 16.87; H107 0.66 4.92 17.81; H108 0.41 4.79 16.08; H109 1.35 3.56 16.91; H110 3.08 5.39 17.53; H111 2.18 6.53 16.53"}, "run_times": ["relaxations with the learned potential PET-MAD and D3(BJ) (96 atoms): 31 s on 8 vCPUs (Intel Xeon).", "search for the step's paths with the learned potential PET-MAD and D3(BJ) (111 atoms): 4,928 s on 16 vCPUs (AMD EPYC).", "r²SCAN+rVV10 relaxation in VASP, with the learned potential PET-MAD choosing the steps, 6 runs (96 to 111 atoms): 834 to 1,629 s each on 32 vCPUs (AMD EPYC, Intel Xeon).", "r²SCAN+rVV10 single point in VASP, after a rough start in RPBE, 9 runs (96 to 111 atoms): 583 to 1,049 s each on 32 vCPUs (AMD EPYC, Intel Xeon).", "r²SCAN+rVV10 relaxation of a molecule in VASP, with the learned potential PET-MAD choosing the steps, 2 runs (15 atoms): 223 to 4,083 s each on 8 vCPUs (AMD EPYC).", "r²SCAN+rVV10 single point of a molecule in VASP, after a rough start in RPBE (15 atoms): 162 s on 8 vCPUs (AMD EPYC).", "r²SCAN+rVV10 search for saddles and their ends in VASP, with the learned potential PET-MAD choosing the steps (111 atoms): 8,656 s on 32 vCPUs (AMD EPYC).", "r²SCAN+rVV10 relaxation in VASP, by a preconditioned L-BFGS (111 atoms): 3,029 s on 32 vCPUs (AMD EPYC).", "rev-vdW-DF2 single point of a molecule in VASP, after a rough start in RPBE (15 atoms): 94 s on 8 vCPUs (AMD EPYC).", "RPBE single point of a molecule in VASP, after a rough start in RPBE (15 atoms): 50 s on 8 vCPUs (Intel Xeon).", "HSE06-D3(BJ) single point of a molecule in VASP, after a rough start in RPBE (15 atoms): 84 s on 8 vCPUs (AMD EPYC).", "rev-vdW-DF2 single point in VASP, after a rough start in RPBE, 3 runs (96 to 111 atoms): 327 to 494 s each on 32 vCPUs (AMD EPYC, Intel Xeon).", "RPBE single point in VASP, after a rough start in RPBE, 3 runs (96 to 111 atoms): 313 to 537 s each on 32 vCPUs (AMD EPYC, Intel Xeon).", "HSE06-D3(BJ) single point in VASP, after a rough start in RPBE, 3 runs (96 to 111 atoms): 3,051 to 6,124 s each on 32 vCPUs (AMD EPYC).", "r²SCAN+rVV10 force constants by finite differences in VASP, 3 runs (96 to 111 atoms): 8,912 to 25,111 s each on 32 vCPUs (AMD EPYC).", "r²SCAN+rVV10 force constants by finite differences in VASP (15 atoms): 4,664 s on 8 vCPUs (AMD EPYC).", "search for the lowest product with the learned potential PET-MAD and D3(BJ) (111 atoms): 307 s on 16 vCPUs (Intel Xeon)."]}